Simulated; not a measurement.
{"formula": "MgF2", "space_group": "Pbcn", "property": "lattice thermal conductivity", "of": {"temperature_K": 600}, "method": {"name": "the phonons' Boltzmann equation with three-phonon, four-phonon and isotope scattering, and wave-like tunnelling between branches, on forces from r²SCAN", "program": "The DFT code, phono3py 4.13 and FourPhonon 1.3, with our own scripts for the force constants", "known_error": "In our test of r²SCAN near 300 K on 44 crystals that are bonded in three dimensions, it lay typically 13% above single crystals' measured values and 50% above polycrystals', and one in ten was off by a factor of 2."}, "notes": ["The conductivity is a mean over directions, for the perfect lattice as it is at 0 K, whether or not that survives to this temperature.", "The force constants were fitted to the forces in 118 randomly displaced supercells, with Born charges found by perturbation theory with r²SCAN.", "The strongest bonds set the cubic forces' share, which says little of a loosely held atom.", "The carriers' medians are weighted by the heat that each mode carries, and that of the free path needn't be the product of the other two. These medians follow whichever modes still carry the heat, so more scattering can raise them.", "Branches are counted from the lowest at each wavevector.", "The phonons' mesh has 729 wavevectors, and a listed mode's share of the heat is that of all its equivalent wavevectors together. The modes nearest Γ also stand for the longer waves that the mesh misses, so their shares, and those of the lowest frequencies, depend on the mesh.", "Tunnelling between branches is in the conductivity, and is left out of the shares of the heat and of the medians. Tunnelling isn't calculated again for any figure in grains, with one isotope or without four-phonon scattering.", "The grains' walls are taken to scatter every phonon.", "Wavevectors q are in the reciprocal axes of the conventional cell.", "The remaining notes are on the crystal's structure and ground state.", "The gap of a halide in r²SCAN is typically 25 to 35% too narrow, by our tests."], "values": {"conductivity_W_per_m_K": 6.8, "conductivity_by_axis_W_per_m_K": {"a": 5.7, "b": 6.7, "c": 8.1}, "isotopically_pure_conductivity_W_per_m_K": 6.9, "conductivity_in_100_nm_grains_W_per_m_K": 6.0, "lattice_thermal_diffusivity_mm2_per_s": 1.9, "isochoric_heat_capacity_MJ_per_m3_K": 3.66, "heat_carriers": {"median_free_path_nm": 7.3, "median_speed_km_per_s": 3.4, "median_lifetime_ps": 2.1, "percent_of_heat_capacity_that_carries_half_the_heat": 3.2}, "frequency_below_which_heat_is_carried_cm-1": {"50%": 126, "90%": 336}, "percent_of_heat_by_frequency_cm-1": {"0 to 50": 12, "50 to 100": 25, "100 to 150": 23, "150 to 200": 9, "200 to 250": 9, "250 to 300": 8, "300 to 350": 5, "350 to 400": 4, "over 400": 5}, "percent_of_heat_by_branch": {"1": 25, "2": 16, "3": 19, "4": 3, "5": 2, "6": 2, "7 to 36": 33}, "modes_that_carry_the_most_heat": [{"branch": 3, "at": "q = (0, 0, 1/9)", "equivalent_wavevectors": 2, "frequency_cm-1": 54, "speed_km_per_s": 7.3, "lifetime_ps": 12, "percent_of_heat": 1.7}, {"branch": 3, "at": "q = (1/9, 0, 0)", "equivalent_wavevectors": 2, "frequency_cm-1": 52, "speed_km_per_s": 6.4, "lifetime_ps": 13, "percent_of_heat": 1.7}, {"branch": 3, "at": "q = (0, 1/9, 0)", "equivalent_wavevectors": 2, "frequency_cm-1": 48, "speed_km_per_s": 7.1, "lifetime_ps": 12, "percent_of_heat": 1.4}, {"branch": 3, "at": "q = (0, 1/9, 1/9)", "equivalent_wavevectors": 4, "frequency_cm-1": 71, "speed_km_per_s": 7.0, "lifetime_ps": 6.4, "percent_of_heat": 1.4}, {"branch": 1, "at": "q = (1/9, 1/9, 0)", "equivalent_wavevectors": 4, "frequency_cm-1": 34, "speed_km_per_s": 3.3, "lifetime_ps": 26, "percent_of_heat": 1.4}, {"branch": 1, "at": "q = (1/9, 1/9, 1/9)", "equivalent_wavevectors": 8, "frequency_cm-1": 44, "speed_km_per_s": 3.6, "lifetime_ps": 11, "percent_of_heat": 1.3}, {"branch": 3, "at": "q = (1/9, 1/9, 1/9)", "equivalent_wavevectors": 8, "frequency_cm-1": 94, "speed_km_per_s": 6.8, "lifetime_ps": 3.2, "percent_of_heat": 1.3}, {"branch": 3, "at": "q = (1/9, 0, 1/9)", "equivalent_wavevectors": 4, "frequency_cm-1": 79, "speed_km_per_s": 6.9, "lifetime_ps": 4.6, "percent_of_heat": 1.1}], "heat_capacity_weighted_anharmonic_linewidth_percent_of_frequency": 2.9, "cubic_forces_at_classical_thermal_displacements_percent_of_harmonic": 24, "four_phonon_percent_of_heat_carrying_phonons_scattering": 13, "tunnelling_percent_of_conductivity": 14}, "structure": {"cell": {"a": 4.582, "b": 5.554, "c": 5.045}, "sites": [["Mg", "4c", 0, 0.1565, 0.25], ["F", "8d", 0.2297, 0.1151, 0.5822]], "relaxed_in": "r²SCAN", "starting_structure": "a calculated one from the Materials Cloud three-dimensional crystals database, as copied in the data set Massive Atomic Diversity"}, "ground_state": {"method": "r²SCAN", "program": "dft", "energy_above_hull_meV_per_atom": 7, "magnetic_order": "none"}, "notes_on_the_results": {"notes": ["The conductivity would be 15% higher without four-phonon scattering, and unchanged in the relaxation-time approximation.", "Our own correction for the longest sound waves, which phono3py's mesh samples poorly, gives 7% of the conductivity.", "A separate calculation of its harmonic spectrum, by frozen waves, found no imaginary mode at its own wavevectors.", "The remaining notes are on the crystal's structure and ground state.", "The crystal lies 7 meV per atom above another structure of this formula, one from the Materials Project in space group P4_2/mnm."]}, "run_times": {"this_property": ["Drawing of randomly displaced supercells: 2 s on 4 vCPUs (Intel Xeon).", "r²SCAN single point, 40 runs: from 5 s (48 atoms, 12 k-points) to 12 s (60 atoms, 12 k-points) on 16 vCPUs (AMD EPYC), summing to 5.1 min.", "r²SCAN single point, 82 runs: from 7 s (36 atoms, 2×2×2 k-mesh) to 19 s (60 atoms, 6 k-points) on 4 vCPUs (AMD EPYC), summing to 16 min.", "r²SCAN DFPT permittivity and Born charges with their ground state (12 atoms, 72 k-points, further k-points of its own for the field's response): 6 s on 16 vCPUs (AMD EPYC).", "phono3py and FourPhonon, phonon Boltzmann transport with three-phonon scattering and randomly sampled four-phonon processes, after a fit of force constants to given forces (12 atoms, 729 three-phonon q-points): 3.6 min on 16 vCPUs (Intel Xeon).", "Together these used 3.4 vCPU-hours."]}}